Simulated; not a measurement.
{"formula": "CeMn2UO8", "space_group": "I-4", "property": "effective masses", "method": {"name": "r²SCAN+U without spin–orbit coupling or phonons, as the bare bands' conductivity masses, averaged over each edge's carriers at 300 K", "program": "The DFT code and BoltzTraP2 26.3.1", "known_error": "We have no test on magnets or on bands as narrow as its electrons', whose masses depend strongly on the functional and the U, and whose real carriers often hop as small polarons."}, "notes": ["A carrier's mass is the harmonic mean over directions.", "The distance to the next band is the least at one k-point, among the states within 0.1 eV of the edge.", "A density-of-states mass is that of one band with both spins which would hold as many carriers.", "The moments are held in their order, which a real crystal may have lost at 300 K. Another order, even of nearly the same energy, can halve or double a heavy mass.", "These masses can depend strongly on the U, and with the same U two codes differed by a quarter in one of our tests. Real carriers in such a crystal may hop as small polarons, which are left out.", "In reality an actinide's 5f bands are much changed by spin–orbit coupling and by correlation, which are left out, so the figures for any edge that is made of them are only a rough guide.", "Coordinates of k are in the reciprocal axes of the conventional cell.", "The remaining notes are on the crystal's structure and ground state.", "In our tests on oxides, the gap in r²SCAN with a U missed measured ones by 0.5 eV on average, and was about as often too wide as too narrow.", "r²SCAN+U can choose the wrong magnetic order, or give one to a crystal that really has none."], "caution": "Some of these results are doubtful; see the notes after them.", "structure": {"cell": {"a": 5.205, "c": 10.812}, "sites": [["Ce", "2a", 0, 0, 0], ["Mn", "2b", 0, 0, 0.5], ["Mn", "2c", 0, 0.5, 0.25], ["U", "2d", 0, 0.5, 0.75], ["O", "8g", 0.1648, 0.2837, 0.5743], ["O", "8g", 0.1864, 0.7821, 0.1869]], "relaxed_in": "r²SCAN+U (U = 1 eV on Ce, 1.7 eV on Mn and 1 eV on uranium)", "starting_structure": "a calculated one from the Alexandria database"}, "values": {"electron_mass_mₑ": 4.6, "electron_masses_by_direction_mₑ": {"in the ab plane": 3.4, "along c": 19}, "electron_density_of_states_mass_mₑ": 6.5, "effective_density_of_conduction_states_at_300_K_per_cm3": 4.2e+20, "conduction_bottom_at": "near k = (0.58, 0.28, 0.05)", "distance_to_the_next_conduction_band_of_its_spin_eV": 0.25, "distance_to_the_conduction_bottom_of_the_other_spin_eV": 0.82, "hole_mass_mₑ": 2.5, "hole_masses_by_direction_mₑ": {"in the ab plane": 2.7, "along c": 2.1}, "hole_density_of_states_mass_mₑ": 3.1, "effective_density_of_valence_states_at_300_K_per_cm3": 1.3e+20, "valence_top_at": "zone-boundary point k = (0.5, 0.5, 0.5)", "distance_to_the_next_valence_band_of_its_spin_eV": 0.08, "distance_to_the_valence_top_of_the_other_spin_eV": 0.84}, "ground_state": {"method": "r²SCAN+U", "program": "dft", "energy_above_hull_meV_per_atom": 155, "magnetic_order": "ferromagnetic"}, "notes_on_the_results": {"notes": ["The gap of these bands, 0.67 eV, is well under HSE06's, 1.84, but HSE06 can overstate the gaps of such compounds, so either may be the nearer.", "The conduction band may be cerium's 4f, which r²SCAN misplaces."]}, "run_times": {"this_property": ["r²SCAN+U single point with band energies, 5 runs (12 atoms, 256 k-points, spin-polarised): from 34 s (bands at 67 k-points) to 68 s (bands at 280 k-points) on 16 vCPUs, summing to 4.6 min.", "r²SCAN+U single point with band energies (12 atoms, 256 k-points, bands at 1 k-point, spin-polarised): 99 s on 4 vCPUs (Intel Xeon).", "BoltzTraP2, band interpolation and Boltzmann transport (12 atoms, 6 bands, 464 irreducible k-points): 6 s on 4 vCPUs (AMD EPYC).", "Together these used 80 vCPU-minutes."]}}